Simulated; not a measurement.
{"solid": "TiAl2", "about": "A crystal that was tested as a rival to conductors in their atomic layer deposition. It may be unstable, or no solid at these temperatures. It was relaxed from 2 structures of databases, of which the lowest goes on, with no shaking. No other forms were searched, so this needn't be the lowest or the usual one.", "method": "Plane-wave PAW DFT, with no Hubbard U or spin–orbit coupling. rev-vdW-DF2 made the structures, and the other functionals are single points on those. Each energy had a search for lower electronic states, and is extrapolated to no smearing. optB88-vdW is close kin to rev-vdW-DF2, so their agreement shows little, and RPBE has no dispersion, which leaves layered and molecular crystals strained or unbound. Every functional's thermal terms come from rev-vdW-DF2's harmonic phonons (by phonopy), at a fixed volume, with no electronic, magnetic or configurational entropy. Melting, sublimation and other changes of phase are ignored.", "lab_check": "Against 26 measured enthalpies of formation of silicides and aluminides, the mean absolute error was 0.032 eV an atom (5.9% of the mean size) in rev-vdW-DF2, 0.046 (8.6%) in r²SCAN+rVV10, 0.049 (9.1%) in optB88-vdW and 0.026 (4.8%) in RPBE. In rev-vdW-DF2, 226 differences between them of over 0.1 eV an atom (0.29 on average) were 15% off, and 100% had the right sign. So rev-vdW-DF2 met our pass mark (0.07 eV an atom and 15%, with differences under 50% off and 85% right in sign). Other solids weren't checked.", "formation_in_eV_an_atom": {"from": "solid Ti and solid Al", "static_energy": {"rev-vdW-DF2": -0.44, "r²SCAN+rVV10": -0.481, "optB88-vdW": -0.442, "RPBE": -0.424}, "agreement_on_that": "The methods agree on the sign, and range over 0.06 eV an atom, or 13% of their mean.", "enthalpy_at_298_K": {"rev-vdW-DF2": -0.436, "r²SCAN+rVV10": -0.478, "optB88-vdW": -0.438, "RPBE": -0.421}, "free_energy_at_200_°C": {"rev-vdW-DF2": -0.405, "r²SCAN+rVV10": -0.447, "optB88-vdW": -0.408, "RPBE": -0.39}, "free_energy_at_300_°C": {"rev-vdW-DF2": -0.399, "r²SCAN+rVV10": -0.44, "optB88-vdW": -0.401, "RPBE": -0.383}, "free_energy_at_400_°C": {"rev-vdW-DF2": -0.392, "r²SCAN+rVV10": -0.434, "optB88-vdW": -0.394, "RPBE": -0.377}}, "in_rev-vdW-DF2": {"space_group": "I4_1/amd (141)", "volume_in_Å³_an_atom": 15.8, "shortest_distances_in_Å": {"Al–Al": 2.716, "Al–Ti": 2.732, "Ti–Ti": 3.021}, "structure": {"cell": {"a_Å": 3.955, "b_Å": 3.955, "c_Å": 12.435, "alpha": 99.151, "beta": 80.849, "gamma": 90.0}, "fractional_positions": "Ti 0.9221 0.0779 0.1557; Ti 0.6721 0.8279 0.6557; Ti 0.0779 0.9221 0.8443; Ti 0.8279 0.6721 0.3443; Al 0.1634 0.3366 0.6732; Al 0.0001 0.4999 0.9998; Al 0.4999 0.0001 0.0002; Al 0.5866 0.4134 0.8268; Al 0.4134 0.5866 0.1732; Al 0.7499 0.2501 0.5002; Al 0.2501 0.7499 0.4998; Al 0.3366 0.1634 0.3268"}, "other_forms": [{"space_group": "Cmmm (65)", "higher_by_eV_an_atom": 0.003}], "phonons": {"atoms_in_the_supercell": 60, "highest_in_cm⁻¹_with_no_LO–TO_splitting": 386, "zero_point_energy_in_eV_an_atom": 0.047, "entropy_at_298_K_in_J/K_a_mole_of_formula_units": 68.0}}, "run_times": ["rev-vdW-DF2 relaxation of a crystal, 2 runs (6 to 12 atoms): 9 to 16 s each on 16 vCPUs (AMD EPYC).", "rev-vdW-DF2 single point, with a search for lower electronic states, 2 runs (6 to 12 atoms): 13 to 32 s each on 16 vCPUs (AMD EPYC).", "r²SCAN+rVV10 single point, with a search for lower electronic states (12 atoms): 67 s on 16 vCPUs (AMD EPYC).", "optB88-vdW single point, with a search for lower electronic states (12 atoms): 35 s on 16 vCPUs (AMD EPYC).", "RPBE single point, with a search for lower electronic states (12 atoms): 29 s on 16 vCPUs (AMD EPYC).", "rev-vdW-DF2 forces for phonopy's finite displacements, in the DFT code (60 atoms): 293 s on 16 vCPUs (AMD EPYC)."]}